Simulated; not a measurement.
{"formula": "Ca2Zr7O16", "space_group": "R-3", "property": "Seebeck coefficient against doping and temperature", "of": {"carriers": "holes"}, "method": {"name": "Boltzmann equation at a constant relaxation time, on HSE06's bands with spin–orbit coupling, as our own script fitted them to its levels and r²SCAN's", "program": "The DFT code and BoltzTraP2 26.3.1", "known_error": "In our only tests with gaps over 1 eV in r²SCAN, on three oxides and TiCoSb, whose gaps reach 2.2 eV, it fell short of all 14 measured coefficients, typically by a third. Our checks add no k-points between the lines that a note describes, so a value can occasionally be off by several times what they show, above all where many bands cross near an edge, as in a supercell."}, "notes": ["Each mass is that of one parabolic band with as many holes and the same conductivity or Seebeck coefficient.", "While one sign of carrier conducts, the coefficient depends on how the relaxation time changes with energy, and not on its length. The second set of values has scattering in proportion to the density of states, which in doped crystals missed measurements by more, nearly always falling short, and sometimes had the wrong sign.", "The highest power factor is sought among the dopings of 10¹⁷ to 10²¹ per cm³ that give the coefficient the carriers' own sign, and leave the Fermi level within 0.5 eV of the gap.", "Doping only moves the Fermi level in the static crystal's bands, which is crude at 10²¹ per cm³. Phonon drag and polarons are left out, and whether the crystal can be so doped or so heated isn't calculated.", "The remaining notes are on the crystal's structure and ground state.", "The gap in r²SCAN is typically 20 to 30% too narrow, by our tests."], "caution": "Some of these results are doubtful; see the notes after them.", "structure": {"cell": {"a": 6.368, "c": 26.512}, "sites": [["Ca", "6c", 0, 0, 0.3331], ["Zr", "3a", 0, 0, 0], ["Zr", "18f", 0.001, 0.3734, 0.8862], ["O", "6c", 0, 0, 0.2386], ["O", "6c", 0, 0, 0.425], ["O", "18f", 0.0086, 0.2903, 0.9599], ["O", "18f", 0.0142, 0.2906, 0.1361]], "relaxed_in": "r²SCAN", "starting_structure": "a guess, made by putting other elements into another crystal's structure, and relaxing or resizing it with learned potentials"}, "values": {"net_doping_per_cm3": [1e+18, 1e+19, 1e+20, 1e+21], "seebeck_coefficient_microvolt_per_K": {"300 K": [661, 463, 265, 79], "600 K": [721, 523, 324, 130], "900 K": [761, 563, 365, 171]}, "seebeck_coefficient_with_scattering_by_density_of_states_microvolt_per_K": {"300 K": [648, 450, 255, 72], "600 K": [703, 505, 306, 103], "900 K": [730, 531, 332, 130]}, "seebeck_coefficient_by_axis_microvolt_per_K": {"a": {"300 K": [663, 465, 267, 79], "600 K": [718, 520, 321, 122], "900 K": [751, 552, 354, 156]}, "c": {"300 K": [589, 391, 195, 106], "600 K": [832, 635, 448, 329], "900 K": [937, 738, 541, 344]}}, "conductivity_over_relaxation_time_1e18_per_ohm_m_s": {"300 K": [0.0076, 0.076, 0.75, 7.3], "600 K": [0.007, 0.07, 0.7, 6.5], "900 K": [0.006, 0.06, 0.6, 5.4]}, "conductivity_over_relaxation_time_by_axis_1e18_per_ohm_m_s": {"a": {"300 K": [0.011, 0.11, 1.1, 11], "600 K": [0.01, 0.1, 1.0, 9.4], "900 K": [0.0085, 0.085, 0.84, 7.5]}, "c": {"300 K": [0.00063, 0.0062, 0.054, 0.25], "600 K": [0.00055, 0.0055, 0.055, 0.68], "900 K": [0.001, 0.01, 0.1, 1.3]}}, "fermi_level_below_the_valence_band_top_eV": {"300 K": [-0.14, -0.08, -0.02, 0.09], "600 K": [-0.32, -0.21, -0.08, 0.07], "900 K": [-0.53, -0.35, -0.17, 0.04]}, "conductivity_mass_in_electron_masses": {"300 K": [3.7, 3.7, 3.7, 3.9], "600 K": [4.0, 4.0, 4.0, 4.3], "900 K": [4.7, 4.7, 4.7, 5.2]}, "seebeck_mass_in_electron_masses": {"300 K": [3.7, 3.7, 3.6, 2.7], "600 K": [2.9, 2.9, 2.9, 2.5], "900 K": [2.6, 2.6, 2.6, 2.5]}, "highest_power_factor_over_relaxation_time_1e10_W_per_m_K2_s": {"300 K": 6.7, "600 K": 12, "900 K": 16}, "doping_at_that_power_factor_per_cm3": {"300 K": 3e+20, "600 K": 6e+20, "900 K": 9e+20}, "seebeck_coefficient_at_that_power_factor_microvolt_per_K": {"300 K": 165, "600 K": 177, "900 K": 180}, "gap_of_these_bands_eV": 5.49}, "ground_state": {"method": "r²SCAN", "program": "dft", "energy_above_hull_meV_per_atom": 0, "magnetic_order": "none"}, "notes_on_the_results": {"notes": ["The bands are r²SCAN's, corrected by a fit to HSE06's own levels at 34 k-points. Near the edges the fit misses a point that is left out of it by about 2 meV, on average.", "The bands have a gap of 5.49 eV, against a gap of 4.43 eV in r²SCAN with spin–orbit coupling.", "Within 0.3 eV of their top, the valence bands have maxima at the zone-boundary point k = (0, 0, 1.5) (one valley) and at Γ (one valley, 0.27 eV lower). Here k is in the reciprocal axes of the conventional cell. Valleys with a barrier of under 15 meV between them count as one. Where two bands cross, the interpolation can make the crossing look like a valley.", "The sums count the calculated bands' states within 1.2 eV of the band edges, with BoltzTraP2's limit on the Fermi function's argument (fd._FD_XMAX) set to 60. For the second set, our script finds the mean squared velocity at each energy in bins of 0.005 meV, on up to eight randomly shifted k-meshes.", "BoltzTraP2 interpolated the bands from 418 k-points that symmetry leaves distinct, and misses further points near the edges by about 1 meV. The crystal's lattice planes lie up to 8.8 Å apart, so each k-point near a band edge was put on a line of 16 across the zone, at right angles to those planes. As a check, the sums were repeated with lines of half as many, and with a Fourier series that is smoother from one line to the next, each time with other random shifts. That changes the given tables of Seebeck coefficients and conductivities by 3% or less, with a coefficient's size taken as at least 86 μV/K and at most 500.", "The values without an axis are for grains of all orientations side by side. It can conduct under 5% as well along c as it does at best, so the coefficient there is of little use."]}, "run_times": {"this_property": ["r²SCAN+SOC single point with band energies, 9 runs (25 atoms, 32 k-points): from 13 s (bands at 4 k-points) to 8.1 min (bands at 67 k-points) on 16 vCPUs, summing to 22 min.", "Gaussian-process model of a hybrid's correction to the bands, 3 runs: 2 to 3 s each on 4 vCPUs (AMD EPYC), summing to 7 s.", "HSE06+SOC single point with band energies, 4 runs (25 atoms, 16 k-points, light settings): from 2.0 min (bands at 6 k-points) to 2.6 min (bands at 9 k-points) on 32 vCPUs (AMD EPYC), summing to 9.2 min.", "BoltzTraP2, band interpolation and Boltzmann transport, 3 runs (25 atoms, 23 bands): from 36 s to 50 s (both of those: 418 irreducible k-points) on 4 vCPUs (AMD EPYC), summing to 2.1 min.", "BoltzTraP2, band interpolation and search for valleys (25 atoms, 23 bands, 85 irreducible k-points): 3 s on 4 vCPUs (AMD EPYC).", "Together these used 11 vCPU-hours."]}}